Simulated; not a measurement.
{"formula": "NiZnGa4", "space_group": "I4/mcm", "property": "Bader charges", "method": {"name": "r²SCAN, with Bader's analysis of the density", "program": "our DFT code", "known_error": "In our tests on over 100 crystals, our DFT code's and VASP's mean charges of an element differed by 0.01 e in the median, and by about 0.3 e at most, in perchlorates, where our DFT code's match a calculation with all the electrons."}, "notes": ["A Bader charge is not an oxidation state: in a salt it's usually smaller, and in an alloy it also counts how the atoms share the space.", "Our own script averages the atoms' charges, and gives any maximum of the density on a bond between two like atoms of a non-metal or metalloid to those atoms.", "Electrons between the atoms, as in an electride, count as an atom's unless the density has a maximum there."], "values": {"mean_charges_e": {"Ni": -0.58, "Zn": 0.11, "Ga": 0.12}, "mean_basin_volumes_Å3": {"Ni": 13.4, "Zn": 13.8, "Ga": 16.1}}, "structure": {"cell": {"a": 6.127, "c": 9.75}, "sites": [["Ni", "4a", 0, 0, 0.25], ["Zn", "4c", 0, 0, 0], ["Ga", "16l", 0.1534, 0.6534, 0.1412]], "relaxed_in": "r²SCAN", "starting_structure": "a calculated one from the Alexandria database"}, "ground_state": {"method": "r²SCAN", "program": "our DFT code", "energy_above_hull_meV_per_atom": 34, "magnetic_order": "none"}, "run_times": {"this_property": ["Our DFT code, r²SCAN single point with Bader charges (12 atoms, 8×8×8 k-mesh): 34 s on 4 vCPUs (AMD EPYC)."]}}